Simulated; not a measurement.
{"series": "Metals at charge +2 in amorphous SiO₂ of low density", "what_changes": "the metal", "about": "These values are gathered from the members' own records, and the series may have further members that aren't given here. A pair of members is compared in the methods that have both. The methods disagree on it if two put it in opposite orders, each by more than any stated margin, and it's otherwise too close to tell if one is within that margin. Signs are counted likewise. A percentage is null where the mean size is within the margin. Agreement between methods doesn't show that they're right.", "quantities": [{"quantity": "the barrier to moving 10 Å from the lowest site, in eV", "methods_and_checks": ["Plane-wave PAW DFT, at Γ, as means over one to four periodic amorphous cells. The cells were quenched by a learned potential, or built by bond switching with an assumed chemistry and annealed by one, and then relaxed by DFT. r²SCAN found the structures. The other methods are single points at its lowest sites and its one or two highest tops, and may themselves prefer others. DD-PBE0 is PBE0 with 1/ε∞ of exact exchange. The guest is one added atom, and a charge is the whole cell's. The barriers missed their check, as singly charged ions' barriers in SiO₂ and As₂Se₃ were about a quarter too low, and most other films and charges are unchecked. Cells scatter by about 20%, and barriers over 2.8 eV are usually too high, as lower chains are missed."], "members": [{"member": "Mg", "PBEsol": 1.16, "DD-PBE0": 1.26}, {"member": "Ca", "r²SCAN": 1.2, "r²SCAN+rVV10": 1.24, "HSE06": 1.15, "DD-PBE0": 1.28}, {"member": "Sr", "r²SCAN": 1.02, "r²SCAN+rVV10": 1.07, "PBEsol": 1.02, "HSE06": 0.96, "DD-PBE0": 1.05}, {"member": "Ba", "note": "r²SCAN's cells give 0.89 and 0.74.", "r²SCAN": 0.81, "r²SCAN+rVV10": 0.85, "PBEsol": 0.79, "HSE06": 0.77, "DD-PBE0": 0.83}]}]}